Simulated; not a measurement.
{"title": "A matched pair for the selective deposition of Ru: Ru(dmbd)(CO)₃, with hexyne as the inhibitor, on Ru(0001) and on Si₃N₄", "precursor": "Ru(dmbd)(CO)₃ [tricarbonyl(2,3-dimethylbutadiene)ruthenium]", "inhibitor": "hexyne [3-hexyne]", "co-reactant": "H₂ [hydrogen]", "series": ["Selective deposition: Ru(dmbd)(CO)₃ [tricarbonyl(2,3-dimethylbutadiene)ruthenium], after each inhibitor, on two surfaces. The first is bare Ru(0001), and the second is amorphous Si₃N₄ with 4.3 NH₂ and 4.3 NH per nm²"], "method": "Plane-wave PAW DFT, on periodic slabs. Learned potentials quenched any glass and proposed the poses and paths, and r²SCAN+rVV10 refined the lowest, so it gives the structures, bond lengths and charges. The other functionals' energies are single points on those structures, with hybrids only where the slab has a gap. A lower pose or path may exist, and only a few sorts of first reaction were searched. On a layer those were up to three sorts at what is left of the surface, and one attack on the inhibitor.", "known_errors": "Such calculations failed our test of whether they predict a measured selectivity. A kinetic rule, which we fixed beforehand, turned their energies into a call of growth on one surface, on the other, or with no selectivity. It was right for 22 of 50 published cases (44%), where always saying “no selectivity” is right for 25. Of the 25 selective cases it got 6 and had 3 backwards, and it called 9 of the other 25 selective. Where all the functionals agreed it was right for 19 of 38. On 24 further cases it got 11, as does that same guess. This tests the slabs, the energies and that rule together, and says nothing of any one energy's accuracy. The simpler comparisons of rates that are given here weren't tested themselves, and neither they nor the methods' agreement should be read as a forecast of whether or where a film grows. Each surface is one small, ideal patch, which is taken to stay as it is. A rate is that of the most reactive site that was found, however scarce, so a face with few such sites can seem as reactive as one with many. Steps, grain boundaries, dirt, later reactions, the precursor's decomposition in the gas and the growth of nuclei are left out, so a ratio of first steps' rates isn't a film's selectivity. This method's transition states missed our check against measurements: r²SCAN+rVV10 put 18 of 19, mostly of small molecules on silicon and metals, lower against the gas than experiments do, and was off by 0.38 eV on average (76% of their mean size, or 3.7 decades in a rate at 250 °C), and rev-vdW-DF2 by 0.30 eV (59%). A second check judged r²SCAN+rVV10's mean errors by pass marks that we fixed beforehand. Its measurements are mostly of small molecules, and its desorptions mostly of weakly bound ones, near 200 K. The 55 free-energy barriers to desorption from metals were 22% off, mostly too high, which passes, but is no better than guessing one value for all (rev-vdW-DF2 was 30% off, mostly too low, and misses). Without Au and Ag r²SCAN+rVV10's error is 32%, which would miss. The 31 on bare oxides and graphite were 18% off, which passes (rev-vdW-DF2 was 29% off, and misses). The 20 prefactors of desorption were 1.5 decades off, mostly too high, which only just passes, but is no better than guessing one value for all. The 16 free-energy barriers to a first reaction on metals were 26% off, mostly too low, which misses (rev-vdW-DF2 was 26% off, mostly too low, and misses). The 14 free-energy barriers to a layer's decomposition on metals were 51% off, mostly too high, which misses, and is no better than guessing one value for all (rev-vdW-DF2 was 50% off, and misses). The worst was four times too high, in a perfect layer that left its fragments no free site, and 3 more layers gave no value. The 10 chances that a precursor reacts at a collision were 4.2 decades off, too high in 8, which misses, and is no better than guessing one value for all (rev-vdW-DF2 was 4.0 decades off, too high in 8, and misses). About half of those references are our estimates from the dose that saturates a face, whereas the calculation is for its best site. The 12 chances that H₂ or CH₄ reacts at a collision with a metal were 1.6 decades off, too high in 12, which passes (rev-vdW-DF2 was 1.0 decades off, too high in 10, and passes). The 43 full layers' densities were 27% off, which misses. On metals the outcome was right for 42 of 43 molecules that react on heating, and 18 of 27 that leave whole, which misses. Another 5 of its slowest cases hadn't ended. No rate was checked for a precursor of Mo, Ru or Hf, on a native oxide, or for any precursor on a layer. The Si₃N₄ slab isn't in its lowest form. The values here count from the slab as it was prepared, unless they say otherwise.", "definitions": "Energies are electronic ones, in eV, with no zero-point term. A binding energy, a top and a reaction energy count from the surface and the molecule apart, and are negative where they lie lower. A reaction's top is its highest saddle, or what stands in for one, and its products may lie higher still. Its barrier is that top above the whole molecule's bound state, as it's given. No barrier was searched between that state and the gas or a path's start, so the desorption barrier is taken as the binding's size. A reaction's values are those of the site where its path was followed, and its product may lie lower at another. A table of the fastest reaction's rates takes each method's own fastest at each temperature. But on a layer each reaction's way in from the gas was followed too, and gives the top where it's the harder step. A layer's loss counts from the intact layer, with any co-reactant apart. It's that of one of the better-held molecules, so a weaker one may go sooner, and the last ones later. A method that has no value for it is given r²SCAN+rVV10's in the fates. Those and the uptakes are a freshly dosed layer's, before any co-reactant. A star marks what is bound to the surface, and ·H a molecule or ligand that has taken up a hydrogen.", "rates": {"about": "Rates are by transition-state theory, from each named method's energies on r²SCAN+rVV10's structures, with a value for each temperature. The spread is the range of the methods' logarithms. rev-vdW-DF2 and optB88-vdW are close kin, so their agreement shows little. Gases are ideal, with their translation, rigid rotation, symmetry number and spin. Calculated vibrations are r²SCAN+rVV10's harmonic ones, of the whole molecule and of the surface's light atoms that it engages. A small imaginary one counts as real, and any under 50 cm⁻¹ is raised to that. Estimated vibrations come from a rule of ours, which turns a gas's rigid motions into soft vibrations and is fitted to calculated ones, so their prefactors are only typical ones. On 919 calculated states, most of them outside that fit, it misses the free energy's thermal part by 12% on average (about 13-fold in a rate at 280 °C), and by far more with bulky ligands, so it's shifted to match a like calculated state where there is one. For a bulky precursor that is bonded or reacting on an insulator's layer, that shift instead comes from fits of ours to how tightly its structure is held, made on about 4,000 calculated states. With each face left out in turn, they miss those states' thermal part by 5% on average (about threefold in a rate at 250 °C). They're less sure in the most crowded states, and at a top that is no saddle. On a conductor's layer the same fits are used, and are less sure, since they were made on insulators. They're corrected there by half of their mean miss on the clean face, for that precursor or else for others. Every site is taken to cover 0.2 nm², to match the calculated one, to ignore its neighbours and to trap each molecule that strikes it while it's empty. Desorption follows from that by detailed balance. “At once” marks a constant over kT/h, about 10¹³ s⁻¹, where this theory fails and no spread is given. A reaction's rate is how fast an unreacted site is converted for good, if that were its only reaction. A product can fall back until its by-product leaves, or until a further step uses it up, which is assumed to take a second. Only the time that a site spends unreacted is counted, so a rate can exceed that step's. A reaction with no barrier, whose product lies below the bound molecule, is taken straight from the gas, with no wait as that molecule, so its rate is an upper limit. A layer's group that leaves as a molecule counts as lost only once it's in the gas. An H atom that splits off an arriving molecule on a metal is assumed not to return. The rate includes the wait for a molecule, so it can't exceed the collisions, and methods that all reach that limit may still differ on the barrier. Tunnelling, other conformers and a weakly bound molecule's free gliding are left out, so the spread isn't the whole error. These are single steps on an ideal face, and not rates of growth.", "celsius": [150, 250, 350], "pressures_Pa": {"precursor": 10, "inhibitor": 100, "co-reactant": 100}}, "surfaces": {"Ru(0001)": {"is": "bare Ru(0001)", "work_function_eV": {"r²SCAN+rVV10": 5.15}}, "Si₃N₄": {"is": "amorphous Si₃N₄ with 4.3 NH₂ and 4.3 NH per nm²", "note": "This is one patch of 1.2 nm² of one glass, whose sites differ from each other and from other patches'. Its top has tetrahedra that share an edge, which may be unusually reactive.", "slab's_band_edges_from_the_vacuum_eV": {"r²SCAN+rVV10": {"highest_filled": -4.53, "lowest_empty": -0.76}, "HSE06-D3(BJ)": {"highest_filled": -5.15, "lowest_empty": -0.75}}}}, "precursor_on_the_clean_surfaces": {"Ru(0001)": {"cell": "1.01 nm², 64 atoms before the gas, 3×3 k-points and 540 eV", "whole_molecule": {"held_by": "9 bonds between its C and the face's Ru, 3 bonds between its O and the face's Ru and 3 bonds between its Ru and the face's Ru", "shortest_distances_Å": {"its C to the face's Ru": 2.13, "its O to the face's Ru": 2.13, "its Ru to the face's Ru": 2.76}, "its_most_stretched_bond": "C–O, by 9%", "bader_charge_of_the_bound_molecule_e": -1.48, "binding_energy_eV": {"r²SCAN+rVV10": -4.14, "rev-vdW-DF2": -3.49, "optB88-vdW": -3.22, "spread": "0.92 eV (22%)"}, "vibrations": "calculated", "desorption": {"log10_prefactor_per_second_at_250_C": 20.8, "log10_rate_constant_per_second": {"r²SCAN+rVV10": [-28.4, -19.0, -12.6], "rev-vdW-DF2": [-20.7, -12.7, -7.4], "optB88-vdW": [-17.4, -10.1, -5.1], "spread": [11.0, 8.9, 7.5]}}}, "fastest_reaction_by_r²SCAN+rVV10_at_250_C": {"equation": "Ru(dmbd)(CO)₃ → Ru(dmbd)(CO)₂* + CO*", "doubts": ["Some of these results are doubtful; see the notes after them."], "sort": "scission of its Ru–CO bond", "bader_charge_of_the_gas's_atoms_at_its_end_e": -1.04, "vibrations": "calculated", "notes_on_the_results": {"doubts": ["No barrier was found on the path to its product, so its rate is an upper limit.", "Its reaction energy is that of a lower form of the product, to which no way was calculated."]}}, "other_reactions": [{"equation": "Ru(dmbd)(CO)₃ → C₉H₉O₃Ru* + H*, by C–H scission", "doubts": ["Some of these results are doubtful; see the notes after them."], "notes_on_the_results": {"doubts": ["In its product's settled form a further bond (Ru–C) is 43% longer than in the gas, and so has all but parted.", "Its reaction energy is that of a lower form of the product, to which no way was calculated."]}}]}, "Si₃N₄": {"cell": "1.16 nm², 105 atoms before the gas, 1×1 k-points and 540 eV", "doubts": ["Some of these results are doubtful; see the notes after them."], "whole_molecule": {"held_by": "no bond or hydrogen bond, going by distances", "shortest_distances_Å": {"its C to the face's H": 2.4}, "bader_charge_of_the_bound_molecule_e": -0.02, "binding_energy_eV": {"r²SCAN+rVV10": -0.78, "rev-vdW-DF2": -0.67, "optB88-vdW": -0.92, "HSE06-D3(BJ)": -0.88, "ωB97M-V": -0.84, "spread": "0.25 eV (32%)"}, "vibrations": "calculated", "desorption": {"log10_prefactor_per_second_at_250_C": 17.9, "log10_rate_constant_per_second": {"r²SCAN+rVV10": [9.8, 11.4, 12.4], "rev-vdW-DF2": [11.2, 12.5, "at once"], "optB88-vdW": [8.2, 10.1, 11.3], "HSE06-D3(BJ)": [8.6, 10.4, 11.6], "ωB97M-V": [9.1, 10.8, 11.9], "spread": [3.0, 2.4, null]}}}, "fastest_reaction_by_r²SCAN+rVV10_at_250_C": {"equation": "Ru(dmbd)(CO)₃ → Ru(dmbd)(CO)₂* + CO", "sort": "loss of its CO to the gas", "lengths_at_its_top_Å": {"Ru–C, parting": 1.86, "Ru–N, forming": 2.95}, "barrier_eV": {"rev-vdW-DF2": 1.71, "optB88-vdW": 1.68, "HSE06-D3(BJ)": 1.92, "ωB97M-V": 2.08}, "reaction_energy_with_the_by_product_in_the_gas_eV": {"r²SCAN+rVV10": 0.2, "rev-vdW-DF2": 0.27, "optB88-vdW": 0.02, "HSE06-D3(BJ)": 0.03, "ωB97M-V": -0.07, "spread": "0.34 eV (170%)"}, "desorption_barrier_of_the_by_product_eV": {"r²SCAN+rVV10": 0.16, "rev-vdW-DF2": 0.13, "optB88-vdW": 0.21, "HSE06-D3(BJ)": 0.18, "ωB97M-V": 0.16, "spread": "0.08 eV (50%)"}, "vibrations": "calculated", "log10_prefactor_per_second_at_250_C": 13.6}, "other_reactions": [{"equation": "Ru(dmbd)(CO)₃ → RuC₉H₁₀O₃(NH₂)*, with what it took from the face in brackets"}, {"equation": "N–H* + Ru(dmbd)(CO)₃ → N–Ru(CO)₃(dmbd·H)*", "notes_on_the_results": {"doubts": ["At 250 °C its product mostly falls back.", "A path with a saddle 0.88 eV lower was passed over, for its poorer product or its other stages."]}}], "notes_on_the_results": {"doubts": ["D3's coefficients for Ru switch near these structures, by a step of about 0.09 eV for each such atom, so HSE06-D3(BJ)'s values are less sure."]}}}, "inhibitor_on_the_clean_surfaces": {"Ru(0001)": {"cell": "1.01 nm², 64 atoms before the gas, 3×3 k-points and 510 eV", "whole_molecule": {"held_by": "6 bonds between its C and the face's Ru", "shortest_distances_Å": {"its C to the face's Ru": 2.1}, "its_most_stretched_bond": "C–C, by 18%", "bader_charge_of_the_bound_molecule_e": -0.62, "binding_energy_eV": {"r²SCAN+rVV10": -3.57, "rev-vdW-DF2": -3.21, "optB88-vdW": -3.04, "spread": "0.53 eV (15%)"}, "vibrations": "calculated", "desorption": {"log10_prefactor_per_second_at_250_C": 18.8, "log10_rate_constant_per_second": {"r²SCAN+rVV10": [-23.7, -15.5, -10.0], "rev-vdW-DF2": [-19.3, -12.0, -7.1], "optB88-vdW": [-17.3, -10.4, -5.7], "spread": [6.4, 5.1, 4.3]}}}, "fastest_reaction_by_r²SCAN+rVV10_at_250_C": {"equation": "hexyne → C₆H₉* + H*, by C–H scission", "doubts": ["Some of these results are doubtful; see the notes after them."], "sort": "scission of one of its C–H bonds", "lengths_at_its_top_Å": {"C–H, parting": 1.59}, "bader_charge_of_the_gas's_atoms_at_its_end_e": -0.98, "barrier_eV": {"r²SCAN+rVV10": 0.36, "rev-vdW-DF2": 0.35, "optB88-vdW": 0.42, "spread": "0.07 eV (19%)"}, "top_eV": {"r²SCAN+rVV10": -3.21, "rev-vdW-DF2": -2.86, "optB88-vdW": -2.62, "spread": "0.59 eV (18%)"}, "reaction_energy_eV": {"r²SCAN+rVV10": -3.83, "rev-vdW-DF2": -3.44, "optB88-vdW": -3.21, "spread": "0.62 eV (16%)"}, "vibrations": "calculated", "log10_prefactor_per_second_at_250_C": 13.2, "notes_on_the_results": {"doubts": ["By r²SCAN+rVV10 at 250 °C its H could return within a second, so its rate holds only if that H is carried off.", "Its reaction energy is that of a lower form of the product, to which no way was calculated."]}}, "log10_rate_of_the_fastest_reaction_per_site_per_second": {"r²SCAN+rVV10": [5.5], "rev-vdW-DF2": [5.5], "optB88-vdW": [5.5]}}, "Si₃N₄": {"cell": "1.16 nm², 105 atoms before the gas, 1×1 k-points and 510 eV", "whole_molecule": {"held_by": "no bond or hydrogen bond, going by distances", "shortest_distances_Å": {"its C to the face's H": 2.4}, "bader_charge_of_the_bound_molecule_e": 0.0, "binding_energy_eV": {"r²SCAN+rVV10": -0.74, "rev-vdW-DF2": -0.69, "optB88-vdW": -0.89, "HSE06-D3(BJ)": -0.83, "ωB97M-V": -0.82, "spread": "0.20 eV (27%)"}, "vibrations": "calculated", "desorption": {"log10_prefactor_per_second_at_250_C": 16.9, "log10_rate_constant_per_second": {"r²SCAN+rVV10": [9.3, 10.7, 11.7], "rev-vdW-DF2": [9.9, 11.2, 12.1], "optB88-vdW": [7.5, 9.3], "HSE06-D3(BJ)": [8.3, 9.9, 11.0], "ωB97M-V": [8.4, 10.0, 11.1]}}}, "fastest_reaction_by_r²SCAN+rVV10_at_250_C": {"equation": "N–H* + hexyne → N–(hexyne·H)*", "doubts": ["Some of these results are doubtful; see the notes after them."], "sort": "addition of the face's N–H across its C≡C bond", "lengths_at_its_top_Å": {"N–H, parting": 1.05, "H–C, forming": 1.93, "C–N, forming": 1.87}, "bader_charge_of_the_gas's_atoms_at_its_end_e": 0.39, "barrier_eV": {"r²SCAN+rVV10": 1.89, "rev-vdW-DF2": 1.79, "optB88-vdW": 1.88, "HSE06-D3(BJ)": 1.98, "ωB97M-V": 2.16, "spread": "0.37 eV (20%)"}, "top_eV": {"r²SCAN+rVV10": 1.15, "rev-vdW-DF2": 1.1, "optB88-vdW": 0.99, "HSE06-D3(BJ)": 1.15, "ωB97M-V": 1.34, "spread": "0.35 eV (30%)"}, "reaction_energy_eV": {"r²SCAN+rVV10": -1.73, "rev-vdW-DF2": -1.67, "optB88-vdW": -1.76, "HSE06-D3(BJ)": -1.84, "ωB97M-V": -1.67, "spread": "0.17 eV (10%)"}, "vibrations": "calculated", "log10_prefactor_per_second_at_250_C": 11.1, "notes_on_the_results": {"doubts": ["Its reaction energy is that of a lower form of the product, to which no way was calculated."]}}, "log10_rate_of_the_fastest_reaction_per_site_per_second": {"r²SCAN+rVV10": [-15.0, -12.3, -10.4], "rev-vdW-DF2": [-14.4, -11.8, -10.0], "optB88-vdW": [-13.1, -10.7, -9.0], "HSE06-D3(BJ)": [-15.0, -12.3, -10.4], "ωB97M-V": [-17.3, -14.0, -11.8], "spread": [4.2, 3.3, 2.8]}, "other_reactions": [{"equation": "hexyne → C₆H₁₀*, with new covalent bonds", "doubts": ["Some of these results are doubtful; see the notes after them."], "r²SCAN+rVV10": {"top_eV": 1.26, "reaction_energy_eV": -1.77}, "notes_on_the_results": {"doubts": ["Bonds changed as its surface was relaxed, so that may differ from its description.", "Its reaction energy is that of a lower form of the product, to which no way was calculated."]}}]}}, "inhibitor_layers": {"Ru(0001)": {"form": "a layer of C₆H₉ from hexyne, held by C–Ru bonds (hexyne → C₆H₉* + ½ H₂)", "molecules_in_the_cell": 5, "molecules_per_nm2": 3.2, "bonds_to_the_face": {"C–Ru": {"for_each_molecule": 6.4, "mean_Å": 2.18}}, "share_of_the_face_hidden_from_above": 0.94, "widest_opening_from_above_Å": 0.9, "widest_opening_with_one_missing_Å": 1.8, "energy_of_adding_the_first_eV": {"r²SCAN+rVV10": -3.16, "rev-vdW-DF2": -2.88, "optB88-vdW": -2.71, "spread": "0.45 eV (14%)"}, "loss_by_H₂": {"equation": "C₆H₉* + H₂ → hexyne + H*", "doubts": ["Some of these results are doubtful; see the notes after them."], "note": "Its top isn't given, as no sound one was located.", "reaction_energy_with_the_by_product_in_the_gas_eV": {"r²SCAN+rVV10": 1.73, "rev-vdW-DF2": 1.53, "optB88-vdW": 1.47, "spread": "0.26 eV (15%)"}, "vibrations": "calculated", "log10_rate_per_molecule_per_second": {"r²SCAN+rVV10": [-13.5, -7.6, -4.6], "rev-vdW-DF2": [-9.5, -5.5, -3.0], "optB88-vdW": [-8.5, -4.9, -2.5], "spread": [5.0, 2.7, 2.1]}, "notes_on_the_results": {"doubts": ["One of its bonds parts where no saddle was located, so its saddle is that of another stage.", "The layer is crowded, in that its weakest molecule gains 1.7 eV less than a lone one in r²SCAN+rVV10. Any one molecule's loss can relieve that, so a fast loss may only thin the layer."]}}}, "Si₃N₄": {"no_layer": "No layer was built, since by r²SCAN+rVV10 the whole molecule leaves within a second even at 100 °C, and no reaction that was found would leave a lasting product within an hour at 1 kPa and up to 400 °C."}}, "precursor_on_a_full_layer": {"Ru(0001)": {"cell": "1.57 nm², with 175 atoms in the slab and its layer, 2×2 k-points and a cutoff of 540 eV", "not_searched": ["No attack on the inhibitor was searched, since none of the usual sorts suits it and this precursor."], "whole_molecule": {"held_by": "no bond or hydrogen bond, going by distances", "shortest_distances_Å": {"its O to an inhibitor's H": 2.54}, "height_of_its_Ru_above_the_undisturbed_layer's_highest_heavy_atom_Å": 2.8, "bader_charge_of_the_bound_molecule_e": -0.01, "binding_energy_eV": {"r²SCAN+rVV10": -0.5, "rev-vdW-DF2": -0.37, "optB88-vdW": -0.57, "spread": "0.20 eV (40%)"}, "vibrations": "estimated", "desorption": {"log10_rate_constant_per_second": {"r²SCAN+rVV10": ["at once", "at once", "at once"], "rev-vdW-DF2": ["at once", "at once", "at once"], "optB88-vdW": ["at once", "at once", "at once"]}}}, "fastest_reaction_by_r²SCAN+rVV10_at_250_C": {"equation": "Ru(dmbd)(CO)₃ → Ru(dmbd)(CO)₂* + CO*", "sort": "scission of its Ru–CO bond", "lengths_at_its_top_Å": {"Ru–C, parting": 3.17}, "barrier_eV": {"r²SCAN+rVV10": 1.9, "rev-vdW-DF2": 1.97, "optB88-vdW": 1.82, "spread": "0.15 eV (8%)"}, "top_eV": {"r²SCAN+rVV10": 1.4, "rev-vdW-DF2": 1.59, "optB88-vdW": 1.25, "spread": "0.34 eV (24%)"}, "reaction_energy_eV": {"r²SCAN+rVV10": -0.58, "rev-vdW-DF2": -0.37, "optB88-vdW": -0.55, "spread": "0.21 eV (36%)"}, "vibrations": "estimated", "log10_prefactor_per_second_at_250_C": 12.3}, "log10_rate_of_the_fastest_reaction_per_site_per_second": {"r²SCAN+rVV10": [-19.0, -15.8, -13.6], "rev-vdW-DF2": [-21.3, -17.7, -15.2], "optB88-vdW": [-17.3, -14.4, -12.5], "spread": [4.0, 3.3, 2.7]}, "other_reactions": [{"equation": "Ru(dmbd)(CO)₃ → C₉H₉O₃Ru* + H*, by C–H scission", "doubts": ["Some of these results are doubtful; see the notes after them."], "r²SCAN+rVV10": {"top_eV": 1.65, "reaction_energy_eV": 0.93}, "notes_on_the_results": {"doubts": ["Its product has a RuC₉H₉O₃ with no bond to the face or the layer. Whether that would stay wasn't calculated.", "The search moved inhibitors by up to 2.1 Å across the face, and the energies include that. No barrier to those moves was calculated, so the layer may block more than this shows."]}}]}}, "precursor_on_a_layer_with_one_molecule_missing": {"Ru(0001)": {"cell": "1.57 nm², with 160 atoms in the slab and its layer, 2×2 k-points and a cutoff of 540 eV", "not_searched": ["No attack on the inhibitor was searched, since none of the usual sorts suits it and this precursor.", "The products of scission of its Ru–CO bond didn't keep their bonds as DFT relaxed them."], "whole_molecule": {"held_by": "no bond or hydrogen bond, going by distances", "shortest_distances_Å": {"its H to an inhibitor's H": 2.18}, "height_of_its_Ru_above_the_undisturbed_layer's_highest_heavy_atom_Å": 3.2, "bader_charge_of_the_bound_molecule_e": -0.02, "binding_energy_eV": {"r²SCAN+rVV10": -0.55, "rev-vdW-DF2": -0.46, "optB88-vdW": -0.67, "spread": "0.21 eV (38%)"}, "vibrations": "estimated", "desorption": {"log10_rate_constant_per_second": {"r²SCAN+rVV10": ["at once", "at once", "at once"], "rev-vdW-DF2": ["at once", "at once", "at once"], "optB88-vdW": [11.7, "at once", "at once"]}}}, "fastest_reaction_by_r²SCAN+rVV10_at_250_C": {"equation": "Ru(dmbd)(CO)₃ → C₉H₉O₃Ru* + H*, by C–H scission", "doubts": ["Some of these results are doubtful; see the notes after them."], "sort": "scission of one of its C–H bonds", "lengths_at_its_top_Å": {"C–H, parting": 1.67}, "barrier_eV": {"r²SCAN+rVV10": 1.28, "rev-vdW-DF2": 1.46, "optB88-vdW": 1.52, "spread": "0.24 eV (19%)"}, "top_eV": {"r²SCAN+rVV10": 0.73, "rev-vdW-DF2": 1.0, "optB88-vdW": 0.85, "spread": "0.27 eV (37%)"}, "reaction_energy_eV": {"r²SCAN+rVV10": 0.6, "rev-vdW-DF2": 0.82, "optB88-vdW": 0.62, "spread": "0.22 eV (37%)"}, "vibrations": "estimated", "log10_prefactor_per_second_at_250_C": 11.6, "notes_on_the_results": {"doubts": ["By r²SCAN+rVV10 at 250 °C its H could return within a second, so its rate holds only if that H is carried off.", "Its product has a RuC₉H₉O₃ with no bond to the face or the layer. Whether that would stay wasn't calculated."]}}, "log10_rate_of_the_fastest_reaction_per_site_per_second": {"r²SCAN+rVV10": [-10.6, -9.2, -8.1], "rev-vdW-DF2": [-13.8, -11.7, -10.3], "optB88-vdW": [-12.0, -10.3, -9.1], "spread": [3.2, 2.5]}}}, "comparison": {"about": "These are calculated steps on ideal slabs, and no forecast of whether or where a film grows, even where the methods agree. A rule that we built on such steps called 22 of 50 published cases of selective deposition rightly (44%), where always saying “no selectivity” gets 25. What follows comes from the same states as the rates above. The precursor's uptake is how often an empty site gains it for at least a second. Where the bound molecule stays that long, every collision is assumed to count, less any that a calculated saddle before that state turns back. Otherwise it's the collisions times the chance of its likeliest reaction that leaves its central atom there. It has a range where a product can fall back or carry that atom off, or where the whole molecule, if it ignored its neighbours, would fill most sites but leaves within a second, as the further step that uses that state up takes a second or no time. Where r²SCAN+rVV10 has a by-product leave within that second, its calculated exit is the further step, and gives no range. By our own criterion the inhibitor stays where a lone molecule takes the layer's form within 100 s at 100 Pa, and then can't return to the gas within a second. A form that loses an H to a metal, or an acidic one to a bare metallic nitride's N or a metal's adsorbed O (whose hop to the metal is assumed), stays instead unless it's over 0.2 eV uphill in free energy, with that H adsorbed or gone as H₂ at 0.1 Pa, and always where we lack the H's energy. The layer is then taken to be complete, unless heat removes one of its molecules, or takes one over the top of a scission on a metal (other than a β hydrogen's), within a second, which may only thin it, and the precursor then has no rate. Nor has it where a form that wouldn't last crosses such a top, or loses one of two fragments other than H, sooner than it returns to the gas. Otherwise, where no form stays the surface is taken to be clean, though a few molecules may still break there, and where only another form does, whose layer wasn't calculated, the precursor has no rate. A layer is full by our own cut-off on what a further molecule gains, and a missing molecule's site is as it was before the inhibitor came. Further bonds, cross-links and reactions of a molecule's leftover ligands are left out, and only a few sorts of loss were searched. A form that has given off a by-product is assumed not to return, though on a hydroxylated oxide it might, by taking a neighbouring OH's proton.", "the_inhibitor's_fate": {"Ru(0001)": {"note": "These leave out its decomposition, which has no calculated rate.", "r²SCAN+rVV10": ["stays unless it decomposes", "stays unless it decomposes", "stays unless it decomposes"], "rev-vdW-DF2": ["stays unless it decomposes", "stays unless it decomposes", "stays unless it decomposes"], "optB88-vdW": ["stays unless it decomposes", "stays unless it decomposes", "stays unless it decomposes"]}, "Si₃N₄": {"r²SCAN+rVV10": ["reacts too slowly to stay", "reacts too slowly to stay", "reacts too slowly to stay"], "rev-vdW-DF2": ["reacts too slowly to stay", "reacts too slowly to stay", "reacts too slowly to stay"], "optB88-vdW": ["reacts too slowly to stay", "reacts too slowly to stay", "reacts too slowly to stay"], "HSE06-D3(BJ)": ["reacts too slowly to stay", "reacts too slowly to stay", "reacts too slowly to stay"], "ωB97M-V": ["reacts too slowly to stay", "reacts too slowly to stay", "reacts too slowly to stay"]}}, "log10_of_the_precursor's_uptake_on_Ru(0001)_over_that_on_Si₃N₄": {"without the inhibitor": {"rev-vdW-DF2": [17.5, 15.0, 13.3], "optB88-vdW": [14.2, 12.3, 11.0]}}, "at_250_C": {"the inhibitor": "By r²SCAN+rVV10, on Ru(0001) the inhibitor stays unless it decomposes, and on Si₃N₄ it reacts too slowly to stay. On Ru(0001) one more molecule would still lower the free energy, by about 0.1 eV, so a real layer may be denser, and may block better. On Ru(0001) no rate is given for the layer's loss by heat. The film's own surface is like Ru(0001), so in this model further doses of the inhibitor would fare on the film as they do there.", "without the inhibitor": "By r²SCAN+rVV10, on Ru(0001) the precursor binds by 4.1 eV and stays, and is assumed to be taken up at every collision, which is an upper limit, as any barrier on its way in is left out. On Si₃N₄ the precursor is taken up by reacting (Ru(dmbd)(CO)₃ → Ru(dmbd)(CO)₂* + CO), at under 10^-10 s⁻¹. Its calculated uptake is at least tenfold faster on Ru(0001) by all 3 methods."}}, "run_times": {"about": "Measured hours of all the calculations that this pair draws on, most of which other records share. A card is a GPU.", "programs": ["dft", "dft", "PET-MAD-S 1.6.0", "simple-dftd3 1.7"], "r²SCAN+rVV10": {"core_hours": 2091.43, "card_hours": 2.21}, "rev-vdW-DF2": {"core_hours": 199.85}, "optB88-vdW": {"core_hours": 205.75}, "HSE06-D3(BJ)": {"core_hours": 1.07, "card_hours": 0.12}, "ωB97M-V": {"core_hours": 1.82, "card_hours": 0.23}, "searches, and other runs": {"core_hours": 474.32, "card_hours": 0.23}}}